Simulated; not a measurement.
{"formula": "Cd2SeS", "space_group": "P3m1", "property": "point defect", "of": {"defect": "Se vacancy"}, "method": {"name": "HSE06 supercell at one k-point, with the atoms held where r²SCAN+rVV10 left them after a search in PBEsol, and corrected for its size", "program": "VASP 6.6.1, with our DFT code for the band gap and the permittivities, and pydefect 0.10.1 for the correction", "known_error": "Seven anion vacancies' levels were 0.5 eV from measured ones on average."}, "notes": ["Charges from +2 to 0 were calculated, in a supercell of 48 atoms whose images lie 10.9 Å apart. There, at one mean-value k-point, away from Γ, VASP relaxed seven defect structures with PBEsol, and then, with r²SCAN+rVV10, the best at each charge that the defect held. A relaxation stops, often at its first step in the second functional, once it is predicted to gain under 4 meV more in the first or 8 meV in the second, and that gain is counted. One that runs out of steps may have up to 50 meV left. The size correction (after Kumagai and Oba) uses a static permittivity of 9.1 to 9.6 by axis.", "The remaining notes are on the crystal's structure and ground state.", "The gap in r²SCAN+rVV10 is typically 20 to 30% too narrow, by our tests."], "caution": "Some of these results are doubtful; see the notes after them.", "values": {"host_band_gap_eV": 1.73, "stable_charges": [2, 0], "further_charges_may_be_stable": true, "transition_levels": [{"charges": "+2/0", "above_valence_band_eV": 0.99, "below_conduction_band_eV": 0.74}]}, "structure": {"cell": {"a": 4.227, "c": 6.896}, "sites": [["Cd", "1a", 0, 0, 0], ["Cd", "1b", "1/3", "2/3", 0.4787], ["Se", "1a", 0, 0, 0.6162], ["S", "1b", "1/3", "2/3", 0.111]], "relaxed_in": "r²SCAN+rVV10", "starting_structure": "a calculated one from the Materials Project"}, "ground_state": {"method": "r²SCAN+rVV10", "program": "our DFT code", "energy_above_hull_meV_per_atom": 7, "magnetic_order": "none"}, "notes_on_the_results": {"notes": ["VASP then ran HSE06 on three of the defect's structures and on the perfect cell, with the atoms held. Those are the states that were stable in r²SCAN or might become so, and the hybrid hasn't tested any other charge. The valence-band top is the perfect cell's highest level, moved by r²SCAN's step from its k-point to the true top, and the gap of 1.7 eV is HSE06's by our DFT code.", "As the Fermi level rises through the gap, the defect's charge goes from +2 to 0. (+2/0) lies 0.99 eV above the valence-band top and 0.74 eV below the conduction-band bottom. It takes more than one electron at once (negative U), and there the charge +1 lies 0.55 eV higher. No negative state was found to be stable in the gap.", "Counting from the valence-band top, the study from r²SCAN+rVV10's energies, in the same gap, has (+2/0) at 0.74 eV.", "At a charge of +2, its 4 nearest Cd (at first 2.62 to 2.65 Å away) move about 0.55 Å outwards. At a charge of 0, its 4 nearest Cd (at first 2.62 to 2.65 Å away) move by up to 0.7 Å outwards and 0.7 Å inwards.", "No run was made at a negative charge, since the search stops where PBEsol shows no level of the defect's own for more electrons, so such a state isn't ruled out."]}, "run_times": {"this_property": ["Our DFT code, r²SCAN single point, 2 runs (4 atoms): 7 s (144 k-points) and 11 s (450 k-points) on 4 vCPUs (AMD EPYC).", "Our DFT code, r²SCAN single point with band energies, 3 runs (4 atoms): from 7 s (144 k-points, bands at 3 k-points) to 11 s (240 k-points, bands at 4 k-points) on 4 vCPUs (AMD EPYC), summing to 28 s.", "Our DFT code, HSE06 single point (4 atoms, 196 k-points): 14 s on 16 vCPUs (AMD EPYC).", "Our DFT code, r²SCAN DFPT Γ-point phonons, permittivity and Born charges with their ground state (4 atoms, 243 k-points, further k-points of its own for the field's response): 39 s on 16 vCPUs (AMD EPYC).", "pydefect, finite-size charge corrections, 8 runs: 2 to 3 s each on 4 vCPUs, summing to 19 s.", "Its runs, timed or not, include those on the perfect crystal, and the semilocal search for the defect's structures."]}}